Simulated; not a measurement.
{"formula": "FeZn5", "space_group": "Cmmm", "property": "Bader charges", "method": {"name": "r²SCAN, with Bader's analysis of the density", "program": "our DFT code", "known_error": "In our tests on over 100 crystals, our DFT code's and VASP's mean charges of an element differed by 0.01 e in the median, and by about 0.3 e at most, in perchlorates, where our DFT code's match a calculation with all the electrons."}, "notes": ["Sites are numbered by element in the order of the structure's list, and are given only where an element's atoms differ by 0.05 e or more.", "A Bader charge is not an oxidation state: in a salt it's usually smaller, and in an alloy it also counts how the atoms share the space.", "Our own script averages the atoms' charges, and gives any maximum of the density on a bond between two like atoms of a non-metal or metalloid to those atoms.", "Electrons between the atoms, as in an electride, count as an atom's unless the density has a maximum there.", "The remaining notes are on the crystal's structure and ground state.", "r²SCAN puts the magnetic metals Cr, Fe and Co too low in energy beside many of their compounds, so one that has been made can seem unstable, most of all where that element is among its competing phases.", "r²SCAN can give a metal moments that are too large, or that the real one lacks, and can choose the wrong order."], "structure": {"cell": {"a": 3.78, "b": 11.241, "c": 3.781}, "sites": [["Fe", "2a", 0, 0, 0], ["Zn", "2c", 0.5, 0, 0.5], ["Zn", "4i", 0, 0.3337, 0], ["Zn", "4j", 0, 0.1629, 0.5]], "relaxed_in": "r²SCAN", "starting_structure": "a calculated one from the Alexandria database"}, "values": {"mean_charges_e": {"Fe": 0.11, "Zn": -0.02}, "charges_of_unlike_sites_e": {"Zn1": 0.01, "Zn2": 0.0, "Zn3": -0.06}, "mean_basin_volumes_Å3": {"Fe": 13.0, "Zn": 13.5}}, "ground_state": {"method": "r²SCAN", "program": "our DFT code", "energy_above_hull_meV_per_atom": 14, "magnetic_order": "antiferromagnetic"}, "run_times": {"this_property": ["Our DFT code, r²SCAN single point with Bader charges (12 atoms, 616 k-points, spin-polarised): 40 s on 16 vCPUs (AMD EPYC)."]}}